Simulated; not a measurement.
{"formula": "CaLa3C", "space_group": "P2_1/c", "property": "magnetic ground state among collinear orders", "method": {"name": "r²SCAN", "program": "dft", "known_error": "On metals with no moment on V to Ni or in an f shell in our tests, it told rightly whether a magnet has a net moment or is an antiferromagnet in 4 of 7, gave moments to 7 of 18 that have no magnetic order, and made weak magnets' moments several times too large. Its competing phases and elements may have used any of our builds. Put on one zero, their energies agreed within 0.13 meV per atom in nine of ten, but about one magnetic run in fifty ended in another state."}, "notes": ["The moments are spins alone, and a site's is that within a sphere whose radius is about 0.4 of its atom's shortest bond.", "A label such as La1 counts that element's sites, in the structure's order.", "The polarisation is averaged over about 0.1 eV.", "r²SCAN can give a metal moments that are too large, or that the real one lacks, and can choose the wrong order."], "caution": "Some of these results are doubtful; see the notes after them.", "values": {"magnetic_order": "ferromagnetic", "kind_of_order_is_decided_in_this_method": false, "net_moment_μB_per_formula_unit": 0.96, "magnetisation_T": 0.067, "site_moments_μB": {"Ca": 0.04, "La1": 0.06, "La2": 0.09, "La3": 0.1, "C": -0.05}, "spin_polarisation_at_fermi_level_percent": 57, "list_of_orders": [{"order": "parallel spins", "energy_meV_per_magnetic_atom": 0}, {"order": "no moments", "energy_meV_per_magnetic_atom": 49}]}, "structure": {"cell": {"a": 10.172, "b": 6.747, "c": 9.914, "beta": 100.25}, "sites": [["Ca", "4e", 0.0609, 0.1053, 0.1916], ["La", "4e", 0.2189, 0.6107, 0.0696], ["La", "4e", 0.3295, 0.08, 0.9441], ["La", "4e", 0.4403, 0.5723, 0.8185], ["C", "4e", 0.438, 0.743, 0.5535]], "relaxed_in": "r²SCAN", "starting_structure": "a calculated one from the Alexandria database"}, "ground_state": {"method": "r²SCAN", "program": "dft", "energy_above_hull_meV_per_atom": 56}, "notes_on_the_results": {"notes": ["A rougher run with slight opposed spins ended close enough in energy to parallel spins that those may not be the lowest, so the kind of order isn't decided.", "By their coarse meshes of k-points, the list's energies can be several meV off.", "This is the lowest state found from eight collinear starts. The list's distances and energies, per La, are from rougher runs with fewer k-points, on the structure relaxed from parallel spins. With the two compared states relaxed and with the full k-points, the best other state lies 37 meV per La higher. Most of the moment lies outside the spheres of the atoms that count as magnetic, so these energies aren't couplings between those atoms' spins. One rougher run, whose opposed spins are slight within the atomic spheres, ended 18.1 meV per La above parallel spins, and isn't counted among the other states. So parallel spins may lead by less or not at all."]}}